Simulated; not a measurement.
{"formula": "MnInMoF6", "space_group": "P-31c", "property": "effective masses", "method": {"name": "r²SCAN+U without spin–orbit coupling or phonons, as the bare bands' conductivity masses, averaged over each edge's carriers at 300 K", "program": "The DFT code and BoltzTraP2 26.3.1"}, "notes": ["A carrier's mass is the harmonic mean over directions.", "The distance to the next band is the least at one k-point, among the states within 0.1 eV of the edge.", "A density-of-states mass is that of one band with both spins which would hold as many carriers.", "Spin–orbit coupling on its heavy atoms can change the masses markedly.", "The moments are held in their order, which a real crystal may have lost at 300 K. Another order, even of nearly the same energy, can halve or double a heavy mass.", "These masses can depend strongly on the U, and with the same U two codes differed by a quarter in one of our tests. Real carriers in such a crystal may hop as small polarons, which are left out.", "Coordinates of k are in the reciprocal axes of the conventional cell.", "The remaining notes are on the crystal's structure and ground state.", "The gap in r²SCAN+U may be too narrow, but a U on Mo or W can also open a gap in a crystal that is really a metal.", "r²SCAN+U can choose the wrong magnetic order, or give one to a crystal that really has none."], "caution": "Some of these results are doubtful; see the notes after them.", "structure": {"cell": {"a": 5.67, "c": 11.472}, "sites": [["Mn", "2c", "1/3", "2/3", 0.25], ["In", "2b", 0, 0, 0], ["Mo", "2d", "2/3", "1/3", 0.25], ["F", "12i", 0.0079, 0.3717, 0.6551]], "relaxed_in": "r²SCAN+U (U = 1.7 eV on Mn and 2.7 eV on Mo)", "starting_structure": "a calculated one from the Alexandria database"}, "values": {"electron_mass_mₑ": 0.93, "electron_masses_by_direction_mₑ": {"in the ab plane": 0.91, "along c": 0.97}, "electron_density_of_states_mass_mₑ": 1.3, "effective_density_of_conduction_states_at_300_K_per_cm3": 3.8e+19, "conduction_bottom_at": "M", "distance_to_the_next_conduction_band_of_its_spin_eV": 0.3, "distance_to_the_conduction_bottom_of_the_other_spin_eV": 0.32, "hole_mass_mₑ": 3.3, "hole_masses_by_direction_mₑ": {"in the ab plane": 3.0, "along c": 4.0}, "hole_density_of_states_mass_mₑ": 3.1, "effective_density_of_valence_states_at_300_K_per_cm3": 1.4e+20, "valence_top_at": "near k = (0.33, 0.33, 0.33)", "distance_to_the_next_valence_band_of_its_spin_eV": 0.01, "distance_to_the_valence_top_of_the_other_spin_eV": 0.59}, "ground_state": {"method": "r²SCAN+U", "program": "dft", "energy_above_hull_meV_per_atom": 65, "magnetic_order": "ferromagnetic", "kind_of_order_is_decided_in_this_method": false}, "notes_on_the_results": {"notes": ["The remaining notes are on the crystal's structure and ground state.", "The lowest calculated mixture of competing phases rests on the fitted energy of Mo, with which that metal's compounds are usually off by 0.1 eV for each of its atoms, and seldom by over 0.3. Alloys and other metal-rich compounds of Mo are left out in r²SCAN+U, and one of them might lower the mixture.", "The magnetic order is undecided, since the lowest states are too close to rank with confidence.", "The gap depends on the order: in r²SCAN+U and on the same k-points, another state, with opposed spins and no net moment, has a gap that is 0.28 eV wider."], "on_the_method": {"known_error": "We have no test on magnets or on bands as narrow as its holes', whose masses depend strongly on the functional and the U, and whose real carriers often hop as small polarons."}}, "run_times": {"this_property": ["r²SCAN+U single point with band energies, 6 runs (18 atoms, 150 k-points, spin-polarised): from 10 s (bands at 1 k-point) to 66 s (bands at 320 k-points) on 16 vCPUs, summing to 4.6 min.", "BoltzTraP2, band interpolation and Boltzmann transport (18 atoms, 6 bands, 463 irreducible k-points): 5 s on 4 vCPUs (AMD EPYC).", "Together these used 74 vCPU-minutes."]}}